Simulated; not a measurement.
{"formula": "GaPSe2S2", "space_group": "P1", "property": "Bader charges", "method": {"name": "r²SCAN+rVV10, with Bader's analysis of the density", "program": "our DFT code", "known_error": "In our tests on over 100 crystals, our DFT code's and VASP's mean charges of an element differed by 0.01 e in the median, and by about 0.3 e at most, in perchlorates, where our DFT code's match a calculation with all the electrons."}, "notes": ["A Bader charge is not an oxidation state: in a salt it's usually smaller, and in an alloy it also counts how the atoms share the space.", "Our own script averages the atoms' charges, and gives any maximum of the density on a bond between two like atoms of a non-metal or metalloid to those atoms.", "The remaining notes are on the crystal's structure and ground state.", "The gap in r²SCAN+rVV10 is typically 20 to 30% too narrow, by our tests."], "values": {"mean_charges_e": {"Ga": 1.17, "P": 1.02, "Se": -0.38, "S": -0.71}, "mean_basin_volumes_Å3": {"Ga": 13.6, "P": 12.6, "Se": 30.5, "S": 28.3}}, "structure": {"cell": {"a": 5.628, "b": 5.631, "c": 5.941, "alpha": 117, "beta": 117.19, "gamma": 90.33}, "sites": [["Ga", "1a", 0, 0, 0], ["P", "1a", 0.2349, 0.7563, 0.4998], ["Se", "1a", 0.3641, 0.4119, 0.2489], ["Se", "1a", 0.5903, 0.123, 0.7521], ["S", "1a", 0.1395, 0.6455, 0.7394], ["S", "1a", 0.897, 0.8554, 0.2585]], "relaxed_in": "r²SCAN+rVV10", "starting_structure": "a calculated one from the Open Quantum Materials Database"}, "ground_state": {"method": "r²SCAN+rVV10", "program": "our DFT code", "energy_above_hull_meV_per_atom": 2, "magnetic_order": "none"}, "run_times": {"this_property": ["Our DFT code, r²SCAN+rVV10 single point with Bader charges (6 atoms, 294 k-points): 14 s on 16 vCPUs (AMD EPYC)."]}}